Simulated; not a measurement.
{"formula": "LaIr2Si2", "space_group": "P4/nmm", "property": "orbital make-up of the electronic states", "method": {"name": "r²SCAN, with Löwdin's projections of the states", "program": "our DFT code", "known_error": "In our tests on 61 crystals, our DFT code and VASP agreed within 0.05 eV on a centre and 1 point on a share nine times in ten, but another choice of orbitals often changes a share by 10 to 60% of itself, and typically moves a centre by 0.1 eV, or by 0.3 for an early metal's d and 0.7 for a metal's p."}, "notes": ["Our DFT code projects the states on free atoms' orbitals, made orthogonal by Löwdin's method, and our own script averages over energy, so counts and shares are approximate.", "A shell's centre is the mean energy of the middle 80% of its filled states, over all its element's atoms, and its marks are the means around their 10% and 90% points. Its count includes its share of the bonds, so a formally empty shell has one too.", "Energies are from the Fermi level, and states are counted down to −12 eV, or −17 for La 5d and Si 3p. A shell may have gaps between its marks, so its centre is a mean and needn't be a level. Weight in a distant band can pull a mark far out, and the centre too.", "Densities of states are of both spins, and are converged to about 5%, except beside narrow peaks and in dips. Those at the Fermi level are averaged over about 0.1 eV, so beside a steep edge they take in its tail.", "The rest of the states lies in shells that aren't named, such as most elements' outer s, or in no orbital, as between the atoms. Most metals' empty p shells aren't projected on, so their neighbours' counts and shares take in part of that weight.", "The d shell of La is wide enough to take in part of the neighbours' states, so its weight in the filled states and at the Fermi level can be too high.", "The f shell of La is empty in the free atom, so its count is mixed in from other states, and its weight in the filled states and at the Fermi level depends much on the projection.", "These states are calculated without spin–orbit coupling, which would split Ir 5d.", "The remaining notes are on the crystal's structure and ground state.", "A real form can lie above another if it is made at high pressure or temperature. DFT can also misrank two forms, as r²SCAN puts rutile above anatase, and hcp Co above bcc."], "values": {"filled_shells": {"La 5d": {"electrons_per_atom": 2.2, "centre_eV": -3.06, "lower_mark_eV": -8.3, "upper_mark_eV": -0.3}, "La 4f": {"electrons_per_atom": 0.2, "centre_eV": -2.18, "lower_mark_eV": -5.6, "upper_mark_eV": -0.2}, "Ir 5d": {"electrons_per_atom": 8.1, "centre_eV": -3.29, "lower_mark_eV": -5.7, "upper_mark_eV": -1.4}, "Si 3p": {"electrons_per_atom": 2.7, "centre_eV": -4.05, "lower_mark_eV": -7.6, "upper_mark_eV": -0.7}}, "states_at_the_fermi_level_per_eV_per_atom": 0.54, "mean_states_per_eV_per_atom_in_ranges_from_the_fermi_level": {"−1.5 to 0 eV": 0.51, "−0.3 to 0 eV": 0.58, "0 to 0.3 eV": 0.43, "0 to 1.5 eV": 0.44}, "shares_at_the_fermi_level_percent": {"Ir 5d": 32, "Si 3p": 28, "La 5d": 25, "La 4f": 3, "the rest": 11}, "states_at_the_fermi_level_per_eV_per_atom_of_its_element": {"La 5d": 0.68, "La 4f": 0.093, "Ir 5d": 0.43, "Si 3p": 0.38}}, "structure": {"origin_choice": 2, "cell": {"a": 4.202, "c": 9.97}, "sites": [["La", "2c", 0.25, 0.25, 0.2565], ["Ir", "2a", 0.75, 0.25, 0], ["Ir", "2c", 0.25, 0.25, 0.6263], ["Si", "2b", 0.75, 0.25, 0.5], ["Si", "2c", 0.25, 0.25, 0.873]], "relaxed_in": "r²SCAN", "starting_structure": "a calculated one from the Materials Project"}, "ground_state": {"method": "r²SCAN", "program": "our DFT code", "energy_above_hull_meV_per_atom": 22, "magnetic_order": "none"}, "notes_on_the_results": {"notes": ["Within 1.5 eV of the Fermi level the density of states, per eV and atom and averaged over about 0.1 eV, is highest (0.61) at −0.10 eV. Within 1.5 eV of the Fermi level it is lowest (0.31) at the upper end of that range.", "The remaining notes are on the crystal's structure and ground state.", "The crystal lies 22 meV per atom above another structure of this formula, a measured one (COD 1539359) in space group I4/mmm."]}, "run_times": {"this_property": ["Our DFT code, r²SCAN single point with density of states (10 atoms, 324 k-points, 1,792-point k-mesh for the density of states): 13 s on 16 vCPUs (AMD EPYC)."]}}